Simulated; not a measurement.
{"material": "La₃Sn₇ on AlP(001)", "family": "metallic compounds on III–V and II–VI semiconductors", "design": {"semiconductor": "AlP", "face": "(001)", "contact": "La3Sn7"}, "name": "La₃Sn₇ on AlP(001)", "semiconductor": "AlP", "semiconductor_face": "(001)", "contact": "La3Sn7", "contact_structure": "relaxed from COD 1563210", "contact_space_group": "Cmmm", "spin": "none, so any magnetic order is left out", "terminating_element": null, "segregated_element": null, "method": "Periodic cells of alternating semiconductor and contact, each with two interfaces and its own orientation of the contact, which takes the strain. The learned potential PET-MAD chose each cell's endings and arrangement. Our DFT code then relaxed all but the semiconductor's middle in r²SCAN (PAW, 480 eV). A barrier joins r²SCAN's Fermi level to the bulk's HSE06 band edges through the electrostatic potential in that middle, with spin–orbit coupling in the valence edge. It and the interface energy are means of the cell's two interfaces. The interface energy is against the bulk semiconductor and the strained contact, whose strain energy is the learned potential's, at the chemical potentials given, which are in the middle of any range that is left free, and against the pure element for any added atoms. That with no reservoir has each cell at the potentials that favour it least, of those that the two crystals allow. A relaxation has settled once its forces are under 0.12 eV/Å and the next step promises under 0.03 eV, or once they are under 0.35 eV/Å and two steps have gained under 0.03 eV.", "check_against_measurements": {"summary": "This method failed its comparison with measurements on such contacts. Against 47 published barriers of cleanly laid contacts on III–V crystals, nearly all pure metals and two on an antimony-covered face, it was 0.30 eV off (root mean square), and 0.19 eV too low on average. The difference between two contacts on one crystal was 0.22 eV off, which is worse than the 0.17 eV of predicting none, though the difference between two semiconductors under one metal did beat that. These compounds, the ordered alloys and interface energies are unchecked. So these values are this method's, and aren't known to be a real contact's.", "properties": {}}, "notes": ["with one cell, the barrier is that of the arrangement found, and another search could give a different one", "every interface is clean and at 0 K; the search lets the outer 3 to 4 Å of each crystal mix, which for a reactive metal can take up most or all of the contact, as that may be only 11 Å thick", "the search is short and can miss the lowest arrangement, and the barriers have no image lowering or band bending", "the k-mesh is shifted to leave out the zone's centre, so states at a band's very edge aren't sampled; a negative barrier means that the Fermi level lies in the band, and its size is rough", "VASP supplied the band edges' small steps from the k-mesh to the true extrema, and the spin–orbit shift"], "caution": "Some of these results are doubtful; see the notes after them.", "electron_barrier_eV": 0.65, "hole_barrier_eV": 1.61, "hse06_band_gap_eV": 2.26, "interface_energy_J_per_m2": 0.24, "interface_energy_with_no_reservoir_J_per_m2": 1.13, "values_are": "means over the cells", "cells_without_a_result": 0, "barrier_standard_error_eV": 0.17, "barrier_standard_error_is": "from the difference between a cell's two interfaces", "chemical_potentials_against_the_elements_eV": {"Al": -0.75, "P": -0.75, "La": -1.26, "Sn": -0.54}, "cells": [{"contact_face": "(010)", "contact_strains_percent": [6.8, 4.3], "area_angstrom2": 119.8, "formula": "Al64La28P72Sn52", "electron_barrier_eV": 0.65, "hole_barrier_eV": 1.61, "interface_energy_J_per_m2": 0.24, "rough_electron_barriers_at_the_semiconductors_upper_and_lower_faces_from_the_field_in_its_middle_eV": [0.82, 0.47], "k_mesh": [2, 2, 1], "largest_force_eV_per_angstrom": 0.064, "relaxation_settled": true, "thickest_mixed_layer_angstrom": 0.0, "contact_atoms": 80, "contact_atoms_over_3.6_angstrom_from_the_semiconductors": 61, "structure_from_the_learned_potential": {"lattice_angstrom": [[7.738, 7.738, 0.0], [-7.738, 7.738, 0.0], [-1.69, 3.713, 43.263]], "species": ["Sn", "Sn", "Sn", "Sn", "Sn", "Sn", "Sn", "Sn", "Sn", "Sn", "Sn", "Sn", "La", "Sn", "La", "La", "La", "La", "La", "La", "P", "P", "P", "P", "P", "P", "P", "P", "Al", "Al", "Al", "Al", "Al", "Al", "Al", "Al", "P", "P", "P", "P", "P", "P", "P", "P", "Al", "Al", "Al", "Al", "Al", "Al", "Al", "Al", "P", "P", "P", "P", "P", "P", "P", "P", "Al", "Al", "Al", "Al", "Al", "Al", "Al", "Al", "P", "P", "P", "P", "P", "P", "P", "P", "Al", "Al", "Al", "Al", "Al", "Al", "Al", "Al", "P", "P", "P", "P", "P", "P", "P", "P", "Al", "Al", "Al", "Al", "Al", "Al", "Al", "Al", "P", "P", "P", "P", "P", "P", "P", "P", "Al", "Al", "Al", "Al", "Al", "Al", "Al", "Al", "P", "P", "P", "P", "P", "P", "P", "P", "Al", "Al", "Al", "Al", "Al", "Al", "Al", "Al", "P", "P", "P", "P", "P", "P", "P", "P", "Al", "Al", "Al", "Al", "Al", "Al", "Al", "Al", "P", "P", "P", "P", "P", "P", "P", "P", "La", "La", "Sn", "La", "La", "La", "La", "Sn", "Sn", "Sn", "Sn", "Sn", "Sn", "Sn", "Sn", "Sn", "Sn", "Sn", "Sn", "Sn", "La", "La", "La", "La", "La", "Sn", "Sn", "Sn", "Sn", "Sn", "Sn", "Sn", "Sn", "Sn", "Sn", "La", "La", "La", "La", "La", "Sn", "Sn", "Sn", "Sn", "Sn", "Sn", "Sn", "Sn", "Sn", "Sn", "La", "La", "La", "La", "La", "Sn", "Sn", "Sn", "Sn", "Sn"], "cartesian_positions_angstrom": [[1.842, 2.618, -14.775], [-2.534, 5.194, -14.629], [3.394, 7.477, -14.68], [-0.806, 1.15, -14.675], [-3.171, 12.31, -14.657], [-3.952, 8.128, -14.58], [0.285, 6.592, -14.509], [-1.191, 9.406, -14.518], [1.712, 10.504, -14.498], [-0.544, 13.707, -14.348], [-5.431, 5.642, -14.027], [4.48, 10.165, -13.371], [-0.325, 3.855, -12.572], [2.904, 4.026, -12.145], [-1.982, 7.524, -11.808], [-5.877, 7.967, -11.804], [-1.641, 11.555, -11.77], [1.894, 7.607, -11.714], [5.792, 7.734, -11.642], [2.175, 11.648, -11.344], [-3.809, 9.688, -10.494], [0.035, 9.586, -10.377], [-0.039, 1.928, -10.356], [3.929, 5.811, -10.363], [-0.026, 5.803, -10.342], [3.83, 9.537, -10.286], [0.054, 13.59, -10.337], [-3.916, 5.989, -10.27], [1.938, 1.987, -8.97], [1.918, 5.739, -8.932], [-1.938, 1.969, -8.906], [-1.941, 5.81, -8.904], [-1.904, 9.638, -8.92], [-1.877, 13.54, -8.862], [1.913, 9.562, -8.823], [-5.798, 5.923, -8.809], [1.936, 11.604, -7.576], [5.803, 7.754, -7.532], [-1.925, 11.582, -7.553], [-1.936, 7.741, -7.52], [1.933, 7.652, -7.496], [1.945, 3.854, -7.546], [-1.949, 3.883, -7.539], [-5.804, 7.836, -7.494], [-0.009, 0.012, -6.14], [-0.006, 3.868, -6.161], [-3.874, 3.868, -6.157], [-3.862, 7.747, -6.139], [3.873, 3.866, -6.155], [3.878, 7.734, -6.142], [-0.01, 7.734, -6.137], [0.01, 11.604, -6.158], [0.0, 1.935, -4.788], [0.0, 5.804, -4.788], [-3.869, 5.804, -4.788], [-3.869, 9.673, -4.788], [3.869, 5.804, -4.788], [3.869, 9.673, -4.788], [0.0, 9.673, -4.788], [0.0, 13.542, -4.788], [1.935, 13.542, -3.42], [1.935, 1.935, -3.42], [5.804, 9.673, -3.42], [-1.935, 5.804, -3.42], [-1.935, 9.673, -3.42], [-1.935, 13.542, -3.42], [1.935, 5.804, -3.42], [1.935, 9.673, -3.42], [-5.804, 7.738, -2.052], [1.935, 3.869, -2.052], [-1.935, 3.869, -2.052], [-1.935, 7.738, -2.052], [-1.935, 11.608, -2.052], [5.804, 7.738, -2.052], [1.935, 7.738, -2.052], [1.935, 11.608, -2.052], [-3.869, 3.869, -0.684], [-3.869, 7.738, -0.684], [0.0, 0.0, -0.684], [0.0, 3.869, -0.684], [0.0, 7.738, -0.684], [0.0, 11.608, -0.684], [3.869, 3.869, -0.684], [3.869, 7.738, -0.684], [-3.869, 5.804, 0.684], [-3.869, 9.673, 0.684], [0.0, 1.935, 0.684], [0.0, 5.804, 0.684], [0.0, 9.673, 0.684], [0.0, 13.542, 0.684], [3.869, 5.804, 0.684], [3.869, 9.673, 0.684], [5.804, 9.673, 2.052], [-1.935, 5.804, 2.052], [-5.804, 5.804, 2.052], [1.935, 1.935, 2.052], [1.935, 5.804, 2.052], [1.935, 9.673, 2.052], [-1.935, 9.673, 2.052], [5.804, 5.804, 2.052], [-1.935, 3.869, 3.42], [-1.935, 7.738, 3.42], [-5.804, 7.738, 3.42], [1.935, 3.869, 3.42], [1.935, 7.738, 3.42], [1.935, 11.608, 3.42], [-1.935, 11.608, 3.42], [5.804, 7.738, 3.42], [0.0, 0.0, 4.788], [0.0, 3.869, 4.788], [-3.869, 3.869, 4.788], [-3.869, 7.738, 4.788], [3.869, 3.869, 4.788], [3.869, 7.738, 4.788], [0.0, 7.738, 4.788], [0.0, 11.608, 4.788], [-0.021, 1.945, 6.158], [0.009, 5.81, 6.175], [-3.842, 5.809, 6.148], [-3.847, 9.691, 6.162], [3.868, 5.8, 6.178], [3.884, 9.647, 6.156], [-0.039, 9.655, 6.161], [-0.016, 13.549, 6.155], [-5.794, 5.821, 7.466], [1.921, 9.567, 7.466], [1.936, 2.023, 7.476], [-1.925, 5.841, 7.547], [-1.935, 13.537, 7.552], [5.799, 9.648, 7.558], [1.937, 5.798, 7.561], [-1.944, 9.669, 7.595], [1.928, 11.541, 8.696], [-5.766, 7.821, 8.766], [-1.951, 3.883, 8.9], [1.922, 3.881, 8.965], [1.912, 7.704, 8.958], [-1.912, 11.634, 8.984], [5.822, 7.705, 8.984], [-1.967, 7.733, 9.0], [3.771, 11.628, 10.124], [-7.604, 7.771, 10.194], [0.13, 11.479, 10.193], [-3.977, 7.886, 10.305], [-0.064, 3.805, 10.319], [3.856, 7.768, 10.337], [3.88, 3.916, 10.352], [-0.021, 7.658, 10.396], [0.831, 13.505, 11.426], [-4.62, 5.816, 11.45], [3.86, 9.803, 11.636], [0.183, 9.639, 11.678], [0.16, 1.858, 11.707], [3.607, 5.831, 11.778], [-0.361, 5.696, 11.771], [-3.825, 9.754, 11.784], [1.82, 11.409, 13.197], [1.78, 3.804, 13.253], [-1.856, 2.344, 13.373], [-2.682, 5.538, 13.825], [-0.023, 15.068, 13.825], [3.253, 7.997, 13.826], [-1.677, 9.759, 13.886], [4.972, 5.189, 14.015], [-4.643, 8.374, 14.071], [0.244, 6.811, 14.162], [3.833, 10.789, 15.903], [-0.272, 12.205, 15.93], [0.845, 1.738, 16.063], [-5.339, 5.854, 15.975], [-0.517, 4.48, 16.065], [2.565, 5.833, 16.141], [1.027, 9.45, 16.024], [-3.934, 10.602, 16.147], [-2.216, 7.612, 16.314], [5.517, 7.684, 16.218], [-2.967, 5.175, 18.301], [-1.39, 10.066, 18.286], [1.676, 3.75, 18.46], [0.21, 14.629, 18.26], [3.179, 8.426, 18.293], [1.686, 11.508, 18.912], [-4.451, 8.406, 18.934], [-1.418, 2.14, 18.973], [4.811, 5.418, 18.896], [0.094, 6.83, 18.902], [-5.264, 6.083, 20.944], [-3.712, 10.711, 20.957], [-0.644, 4.546, 20.974], [5.558, 7.641, 20.949], [0.894, 9.19, 20.929], [4.0, 10.756, 21.598], [-2.171, 7.619, 21.575], [0.926, 1.391, 21.606], [-0.643, 12.274, 21.553], [2.468, 6.109, 21.581], [1.633, 11.51, 23.792], [-4.434, 8.388, 23.802], [-1.44, 2.13, 23.765], [4.829, 5.353, 23.745], [0.101, 6.802, 23.792], [-2.928, 5.347, 23.858], [-1.432, 9.944, 23.806], [1.76, 3.739, 23.779], [0.166, 14.545, 23.82], [3.246, 8.42, 23.794], [-2.158, 7.664, 26.249], [-0.707, 12.284, 26.162], [2.515, 6.078, 26.051], [0.973, 1.428, 26.054], [3.936, 10.75, 26.074], [-5.29, 6.077, 26.067], [-3.728, 10.744, 25.987], [-0.607, 4.501, 25.91], [5.552, 7.688, 26.012], [0.876, 9.163, 25.936]]}, "structure_relaxed_in_r2scan": {"lattice_angstrom": [[7.738, 7.738, 0.0], [-7.738, 7.738, 0.0], [-1.845, 3.954, 43.72]], "species": ["Sn", "Sn", "Sn", "Sn", "Sn", "Sn", "Sn", "Sn", "Sn", "Sn", "Sn", "Sn", "La", "Sn", "La", "La", "La", "La", "La", "La", "P", "P", "P", "P", "P", "P", "P", "P", "Al", "Al", "Al", "Al", "Al", "Al", "Al", "Al", "P", "P", "P", "P", "P", "P", "P", "P", "Al", "Al", "Al", "Al", "Al", "Al", "Al", "Al", "P", "P", "P", "P", "P", "P", "P", "P", "Al", "Al", "Al", "Al", "Al", "Al", "Al", "Al", "P", "P", "P", "P", "P", "P", "P", "P", "Al", "Al", "Al", "Al", "Al", "Al", "Al", "Al", "P", "P", "P", "P", "P", "P", "P", "P", "Al", "Al", "Al", "Al", "Al", "Al", "Al", "Al", "P", "P", "P", "P", "P", "P", "P", "P", "Al", "Al", "Al", "Al", "Al", "Al", "Al", "Al", "P", "P", "P", "P", "P", "P", "P", "P", "Al", "Al", "Al", "Al", "Al", "Al", "Al", "Al", "P", "P", "P", "P", "P", "P", "P", "P", "Al", "Al", "Al", "Al", "Al", "Al", "Al", "Al", "P", "P", "P", "P", "P", "P", "P", "P", "La", "La", "Sn", "La", "La", "La", "La", "Sn", "Sn", "Sn", "Sn", "Sn", "Sn", "Sn", "Sn", "Sn", "Sn", "Sn", "Sn", "Sn", "La", "La", "La", "La", "La", "Sn", "Sn", "Sn", "Sn", "Sn", "Sn", "Sn", "Sn", "Sn", "Sn", "La", "La", "La", "La", "La", "Sn", "Sn", "Sn", "Sn", "Sn", "Sn", "Sn", "Sn", "Sn", "Sn", "La", "La", "La", "La", "La", "Sn", "Sn", "Sn", "Sn", "Sn"], "cartesian_positions_angstrom": [[1.859, 2.415, -14.844], [-2.495, 5.111, -14.772], [3.559, 7.448, -14.755], [-0.915, 1.218, -14.9], [-2.893, 11.98, -15.156], [-3.926, 7.818, -14.685], [0.202, 6.511, -14.596], [-1.155, 9.419, -14.536], [1.797, 10.47, -14.761], [-1.048, 13.895, -14.047], [-5.932, 5.634, -14.237], [4.52, 10.228, -13.457], [-0.296, 3.839, -12.516], [2.677, 4.78, -13.265], [-1.936, 7.54, -11.804], [-5.815, 7.901, -11.782], [-1.962, 11.599, -11.712], [1.919, 7.61, -11.722], [5.755, 7.862, -11.459], [2.124, 11.613, -11.44], [-3.786, 9.644, -10.422], [-0.008, 9.619, -10.398], [0.007, 1.937, -10.3], [3.964, 5.803, -10.309], [-0.016, 5.81, -10.332], [3.763, 9.585, -10.188], [0.019, 13.564, -10.341], [-3.928, 5.917, -10.314], [2.006, 1.993, -8.962], [1.961, 5.723, -8.949], [-1.951, 2.017, -8.865], [-1.956, 5.794, -8.923], [-1.933, 9.608, -8.907], [-1.893, 13.563, -8.823], [1.847, 9.579, -8.797], [-5.822, 5.892, -8.832], [1.914, 11.612, -7.551], [5.821, 7.785, -7.511], [-1.92, 11.576, -7.548], [-1.93, 7.712, -7.514], [1.914, 7.641, -7.501], [1.955, 3.856, -7.532], [-1.946, 3.909, -7.509], [-5.798, 7.819, -7.515], [0.01, 0.014, -6.148], [0.009, 3.87, -6.161], [-3.891, 3.869, -6.158], [-3.864, 7.742, -6.154], [3.887, 3.867, -6.161], [3.869, 7.736, -6.159], [-0.009, 7.725, -6.142], [-0.002, 11.607, -6.156], [0.0, 1.935, -4.788], [0.0, 5.804, -4.788], [-3.869, 5.804, -4.788], [-3.869, 9.673, -4.788], [3.869, 5.804, -4.788], [3.869, 9.673, -4.788], [0.0, 9.673, -4.788], [0.0, 13.542, -4.788], [1.935, 13.542, -3.42], [1.935, 1.935, -3.42], [5.804, 9.673, -3.42], [-1.935, 5.804, -3.42], [-1.935, 9.673, -3.42], [-1.935, 13.542, -3.42], [1.935, 5.804, -3.42], [1.935, 9.673, -3.42], [-5.804, 7.738, -2.052], [1.935, 3.869, -2.052], [-1.935, 3.869, -2.052], [-1.935, 7.738, -2.052], [-1.935, 11.608, -2.052], [5.804, 7.738, -2.052], [1.935, 7.738, -2.052], [1.935, 11.608, -2.052], [-3.869, 3.869, -0.684], [-3.869, 7.738, -0.684], [0.0, 0.0, -0.684], [0.0, 3.869, -0.684], [0.0, 7.738, -0.684], [0.0, 11.608, -0.684], [3.869, 3.869, -0.684], [3.869, 7.738, -0.684], [-3.869, 5.804, 0.684], [-3.869, 9.673, 0.684], [0.0, 1.935, 0.684], [0.0, 5.804, 0.684], [0.0, 9.673, 0.684], [0.0, 13.542, 0.684], [3.869, 5.804, 0.684], [3.869, 9.673, 0.684], [5.804, 9.673, 2.052], [-1.935, 5.804, 2.052], [-5.804, 5.804, 2.052], [1.935, 1.935, 2.052], [1.935, 5.804, 2.052], [1.935, 9.673, 2.052], [-1.935, 9.673, 2.052], [5.804, 5.804, 2.052], [-1.935, 3.869, 3.42], [-1.935, 7.738, 3.42], [-5.804, 7.738, 3.42], [1.935, 3.869, 3.42], [1.935, 7.738, 3.42], [1.935, 11.608, 3.42], [-1.935, 11.608, 3.42], [5.804, 7.738, 3.42], [0.0, 0.0, 4.788], [0.0, 3.869, 4.788], [-3.869, 3.869, 4.788], [-3.869, 7.738, 4.788], [3.869, 3.869, 4.788], [3.869, 7.738, 4.788], [0.0, 7.738, 4.788], [0.0, 11.608, 4.788], [-0.017, 1.943, 6.153], [0.008, 5.809, 6.166], [-3.836, 5.808, 6.136], [-3.847, 9.689, 6.156], [3.863, 5.804, 6.168], [3.879, 9.648, 6.147], [-0.04, 9.658, 6.152], [-0.017, 13.551, 6.14], [-5.79, 5.818, 7.446], [1.917, 9.57, 7.464], [1.938, 2.026, 7.483], [-1.925, 5.843, 7.544], [-1.935, 13.549, 7.534], [5.797, 9.644, 7.544], [1.934, 5.797, 7.56], [-1.942, 9.666, 7.59], [1.926, 11.551, 8.68], [-5.753, 7.803, 8.742], [-1.956, 3.874, 8.864], [1.928, 3.888, 8.958], [1.902, 7.709, 8.944], [-1.91, 11.646, 8.937], [5.816, 7.708, 8.964], [-1.963, 7.734, 8.989], [3.778, 11.62, 10.099], [-7.6, 7.762, 10.15], [0.115, 11.504, 10.162], [-3.97, 7.884, 10.291], [-0.079, 3.811, 10.29], [3.842, 7.75, 10.315], [3.908, 3.915, 10.332], [-0.021, 7.669, 10.399], [0.845, 13.511, 11.414], [-4.622, 5.802, 11.424], [3.824, 9.785, 11.589], [0.185, 9.676, 11.647], [0.186, 1.846, 11.639], [3.659, 5.83, 11.757], [-0.383, 5.697, 11.74], [-3.833, 9.753, 11.743], [1.829, 11.395, 13.186], [1.806, 3.765, 13.196], [-1.845, 2.376, 13.225], [-2.659, 5.491, 13.808], [-0.08, 15.1, 13.801], [3.272, 8.012, 13.829], [-1.719, 9.76, 13.834], [4.934, 5.155, 14.045], [-4.697, 8.336, 14.135], [0.27, 6.821, 14.138], [3.867, 10.76, 15.923], [-0.279, 12.197, 15.944], [0.786, 1.726, 16.104], [-5.341, 5.846, 16.041], [-0.438, 4.572, 16.101], [2.57, 5.834, 16.166], [1.043, 9.48, 16.043], [-3.96, 10.562, 16.177], [-2.287, 7.613, 16.292], [5.534, 7.788, 16.251], [-2.93, 5.174, 18.364], [-1.387, 10.043, 18.34], [1.689, 3.761, 18.518], [0.164, 14.589, 18.323], [3.172, 8.422, 18.364], [1.699, 11.511, 19.013], [-4.461, 8.378, 19.031], [-1.427, 2.133, 19.028], [4.798, 5.366, 19.028], [0.11, 6.876, 19.056], [-5.234, 6.084, 20.977], [-3.686, 10.732, 21.044], [-0.634, 4.526, 21.038], [5.548, 7.623, 21.008], [0.888, 9.175, 21.023], [4.011, 10.736, 21.68], [-2.18, 7.633, 21.678], [0.933, 1.376, 21.645], [-0.61, 12.276, 21.669], [2.46, 6.08, 21.689], [1.665, 11.475, 23.999], [-4.453, 8.451, 23.977], [-1.394, 2.188, 23.917], [4.873, 5.399, 23.93], [0.053, 6.741, 23.966], [-2.916, 5.32, 23.989], [-1.448, 9.98, 23.963], [1.735, 3.673, 23.891], [0.191, 14.561, 23.982], [3.208, 8.422, 23.957], [-2.196, 7.679, 26.466], [-0.653, 12.27, 26.436], [2.444, 5.973, 26.237], [0.989, 1.444, 26.356], [3.968, 10.752, 26.344], [-5.274, 6.083, 26.21], [-3.701, 10.738, 26.144], [-0.655, 4.484, 26.099], [5.591, 7.646, 26.102], [0.891, 9.157, 26.12]]}}], "notes_on_the_results": {"notes": ["in cell 1 the two interfaces together are rich in the semiconductor's anions, as the search could choose among a face's endings and add atoms; a real contact with fewer to draw on could have another barrier", "the search could add or remove atoms at the chemical potentials given, as if from a reservoir, and the interface energy includes what that gained; had the two crystals been their only source, with pure elements left over, the same cells would give 1.13 J/m², or less if those elements reacted in turn"]}, "run_times": ["structure search with the learned potential PET-MAD (216 atoms): 1,016 s on 16 vCPUs (AMD EPYC).", "r²SCAN relaxation in our DFT code (216 atoms): 723 s on 16 vCPUs (AMD EPYC).", "r²SCAN single point in our DFT code (216 atoms): 1,620 s on 16 vCPUs (Intel Xeon)."]}